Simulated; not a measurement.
{"material": "Pnma GeSe(001) on Fm-3m CaS(100)", "family": "junctions of semiconductors and insulators", "design": {"substrate": "CaS", "film": "GeSe", "fit": 1}, "method": "One abrupt interface between two stoichiometric slabs in vacuum, at 0 K, with the film strained to the substrate. Indices are on the axes of each space group's standard setting. Each crystal was relaxed beforehand in r²SCAN+rVV10 in VASP. The learned potential PET-MAD ranked its faces and endings, and with D3 chose the arrangement, and but for magnetic metals and some other magnets set the film's thinning and inner displacements and each slab's far face, which DFT holds as they are. r²SCAN+rVV10 in our DFT code (PAW, 480 eV, dipole correction) relaxed up to 6 Å on each side of the interface, and the same atoms of each slab alone, for up to three pairs of endings. The values are those of the pair with the highest work of separation less the cost of its two cuts, which is the potential's less what the bare slabs gain in DFT. Band edges are those of the unstrained bulk crystals in HSE06, plus any spin–orbit shift from r²SCAN in VASP, lined up by the atoms' potentials in each slab's middle, and followed to the interface along any field there.", "check_against_measurements": {"summary": "The valence offsets were compared with published measurements on 103 pairs, whatever face was measured, and the conduction offsets on 40, many of them derived from measured gaps. They were 0.91 and 0.93 eV off (root mean square). Half of the valence offsets were within 0.38 eV, but 19 missed by over 1 eV, and the worst by 3.9 eV. Sorted afterwards, those with a face that is said to be made neutral by a partly filled plane, or with a warning of a field, did no better than predicting no change, and those with a gap of over 6 eV were about 1.2 eV off. The work and the dipole are unchecked. About a fifth of the library was added after this comparison: most of its magnets, ordered alloys and semimetals, every crystal of over 24 atoms, and those with Pr, Nd or a noble gas.", "properties": {"valence offset": {"bar": "missed, with a mean error in a change of 0.92 eV, against a bar of 0.35 and 1.76 for predicting no change", "least_change_taken_as_resolved": "0.95 eV"}, "conduction offset": {"bar": "missed, with a mean error in a change of 0.70 eV, against a bar of 0.35 and 1.42 for predicting no change", "least_change_taken_as_resolved": "0.95 eV"}}}, "known_limit": "Our DFT code often warns that a k-mesh, which is shifted off Γ, lacks the crystal's symmetry. For 107 bulk crystals with that warning, the HSE06 gaps were within 0.1 eV of VASP's. Its effect on the slabs is untested.", "warnings": ["Nothing tests how far the two crystals would react in time, or whether this interface could be grown. Other faces, endings or oxygen contents can give very different values."], "caution": "Some of these results are doubtful; see the notes after them.", "substrate": {"formula": "CaS", "space_group": "Fm-3m", "lattice_lengths_A": [5.684, 5.684, 5.684], "face": "(100)", "cells_in_the_ending": 1, "outer_planes_before_relaxing": "CaS, CaS at 2.8 Å", "on_the_relaxed_bare_face": "each element's outermost atom lies at a depth of 0.0 Å for S and 0.1 Å for Ca", "hse06_gap_eV": 3.4, "r2scan_rvv10_gap_without_spin_orbit_coupling_eV": 2.75, "spin_orbit_coupling_included": false, "bare_ionisation_energy_eV": 5.33, "bare_electron_affinity_eV": 1.94}, "film": {"formula": "GeSe", "space_group": "Pnma", "lattice_lengths_A": [10.904, 3.785, 4.571], "face": "(001)", "cells_in_the_ending": 1, "outer_planes_before_relaxing": "Ge, Se₂ at 1.8 Å, Ge at 2.3 Å", "on_the_relaxed_bare_face": "each element's outermost atom lies at a depth of 0.0 Å for Ge and 1.2 Å for Se", "note": "The lattice lengths are the unstrained crystal's, and the bare levels the strained film's.", "hse06_gap_eV": 1.33, "r2scan_rvv10_gap_without_spin_orbit_coupling_eV": 1.04, "spin_orbit_coupling_included": true, "bare_ionisation_energy_eV": 4.85, "bare_electron_affinity_eV": 3.51}, "fit": "3 cells of GeSe(001) on 8 of CaS(100), with [010] along [001], in 129.2 Å² and 232 atoms; the film is strained by +4.2% and +0.1% in the plane and −1.2% along its normal", "values": {"valence_offset_eV": 0.81, "conduction_offset_eV": -1.25, "work_of_separation_J_per_m2": 0.25, "shortest_distance_across_A": 3.04, "interface_dipole_eV": 0.32, "alignment": "straddling (type I), with the lower conduction edge in GeSe and the higher valence edge in GeSe"}, "standard_errors": {}, "definitions": {"valence_offset_eV": "The film's valence edge less the substrate's.", "conduction_offset_eV": "The film's conduction edge less the substrate's.", "work_of_separation_J_per_m2": "The energy to part the interface into two relaxed slabs, with the film still strained.", "shortest_distance_across_A": "The shortest distance between an atom of the substrate and one of the film.", "interface_dipole_eV": "How far joining raises the film's levels against the substrate's, from where a common vacuum level puts them."}, "search": ["the learned potential PET-MAD, with D3's dispersion, relaxed 32 placings, and has a work of separation of 0.28 J/m² for this one", "CaS ends, before relaxing and in one cell of its face, in CaS, CaS at 2.8 Å", "GeSe ends, before relaxing and in one cell of its face, in Ge, Se₂ at 1.8 Å, Ge at 2.3 Å"], "other_endings": [], "bonding": "shortest distance across 3.04 Å (Ge–Ca, the film's atom first); contacts within 1.17 times their covalent radii and 0.7 Å of both atoms' shortest: Ge–Ca 2.3 per nm² at 3.04–3.22 Å, Se–Ca 0.8 per nm² at 3.28 Å", "structure": {"cell_A": [[8.039, 8.039, 0.0], [-8.039, 8.039, 0.0], [0.0, 0.0, 56.0]], "symbols": "Ca S Ca S Ca S Ca S Ca S Ca S Ca S Ca S Ca S Ca S Ca S Ca S Ca S Ca S Ca S Ca S Ca S Ca S Ca S Ca S Ca S Ca S Ca S Ca S Ca S Ca S Ca S Ca S Ca S Ca S Ca S Ca S Ca S Ca S Ca S Ca S Ca S Ca S Ca S Ca S Ca S Ca S Ca S Ca S Ca S Ca S Ca S Ca S Ca S Ca S Ca S Ca S Ca S Ca S Ca S Ca S Ge Se Se Ge Ge Se Se Ge Ge Se Se Ge Ge Se Se Ge Ge Se Se Ge Ge Se Se Ge Ge Se Se Ge Ge Se Se Ge Ge Se Se Ge Ge Se Se Ge Ge Se Se Ge Ge Se Se Ge Ge Se Se Ge Ge Se Se Ge Ge Se Se Ge Ge Se Se Ge Ge Se Se Ge Ge Se Se Ge Ge Se Se Ge Ge Se Se Ge Ge Se Se Ge Ge Se Se Ge Ge Se Se Ge Ge Se Se Ge Ge Se Se Ge Ge Se Se Ge Ge Se Se Ge Ge Se Se Ge Ge Se Se Ge Ge Se Se Ge", "substrate_atoms": 112, "positions_from_the_learned_potential_A": [[-4.02, 4.02, 6.84], [-2.01, 6.03, 6.76], [-2.01, 6.03, 9.6], [4.02, 12.06, 9.63], [4.02, 12.06, 12.46], [-2.01, 6.03, 12.46], [-2.01, 6.03, 15.3], [4.02, 12.06, 15.3], [4.02, 12.06, 18.14], [-2.01, 6.03, 18.14], [-2.01, 6.04, 21.01], [-4.02, 4.02, 20.99], [-4.02, 4.02, 23.83], [-2.01, 6.04, 23.83], [-4.02, 8.04, 6.84], [-2.01, 10.05, 6.76], [-2.01, 10.05, 9.6], [-4.02, 8.04, 9.63], [-4.02, 8.04, 12.46], [-2.01, 10.05, 12.46], [-2.01, 10.05, 15.3], [-4.02, 8.04, 15.3], [-4.02, 8.04, 18.14], [-2.01, 10.05, 18.14], [-2.01, 10.05, 21.02], [-4.02, 8.04, 20.98], [-4.0, 8.04, 23.8], [-2.01, 10.05, 23.87], [-8.04, 8.04, 6.84], [-6.03, 10.05, 6.76], [-6.03, 10.05, 9.6], [0.0, 16.08, 9.63], [0.0, 0.0, 12.46], [2.01, 2.01, 12.46], [2.01, 2.01, 15.3], [0.0, 0.0, 15.3], [0.0, 0.0, 18.14], [-6.03, 10.05, 18.14], [-6.03, 10.04, 21.0], [-8.04, 8.04, 21.0], [-8.02, 8.02, 23.86], [-6.0, 10.04, 23.81], [0.0, 4.02, 6.84], [2.01, 6.03, 6.76], [2.01, 6.03, 9.6], [0.0, 4.02, 9.63], [-0.0, 4.02, 12.46], [2.01, 6.03, 12.46], [2.01, 6.03, 15.3], [-0.0, 4.02, 15.3], [-0.0, 4.02, 18.14], [2.01, 6.03, 18.14], [2.0, 6.04, 20.96], [-0.0, 4.02, 20.94], [-0.01, 4.04, 23.7], [1.98, 6.07, 23.71], [0.0, 8.04, 6.84], [2.01, 10.05, 6.76], [2.01, 10.05, 9.6], [0.0, 8.04, 9.63], [-0.0, 8.04, 12.46], [2.01, 10.05, 12.46], [2.01, 10.05, 15.3], [-0.0, 8.04, 15.3], [0.0, 8.04, 18.14], [2.01, 10.05, 18.14], [2.0, 10.05, 21.01], [-0.01, 8.05, 20.97], [-0.0, 8.05, 23.83], [2.01, 10.05, 23.83], [0.0, 12.06, 6.84], [-6.03, 6.03, 6.76], [-6.03, 6.03, 9.6], [0.0, 12.06, 9.63], [0.0, 12.06, 12.46], [-6.03, 6.03, 12.46], [2.01, 14.07, 15.3], [0.0, 12.06, 15.3], [0.0, 12.06, 18.14], [-6.03, 6.03, 18.14], [-6.03, 6.03, 21.03], [0.0, 12.06, 20.98], [0.0, 12.04, 23.8], [-6.02, 6.02, 23.88], [-4.02, 12.06, 6.84], [-2.01, 14.07, 6.76], [-2.01, 14.07, 9.6], [-4.02, 12.06, 9.63], [-4.02, 12.06, 12.46], [-2.01, 14.07, 12.46], [-2.01, 14.07, 15.3], [-4.02, 12.06, 15.3], [-4.02, 12.06, 18.14], [-2.01, 14.07, 18.14], [-2.0, 14.07, 21.0], [4.02, 4.02, 20.96], [4.02, 4.02, 23.76], [-2.0, 14.04, 23.81], [4.02, 8.04, 6.84], [-2.01, 2.01, 6.76], [-2.01, 2.01, 9.6], [4.02, 8.04, 9.63], [4.02, 8.04, 12.46], [-2.01, 2.01, 12.46], [6.03, 10.05, 15.3], [4.02, 8.04, 15.3], [4.02, 8.04, 18.14], [-2.01, 2.01, 18.14], [-2.01, 2.01, 20.99], [4.02, 8.04, 20.94], [4.0, 8.05, 23.7], [-2.02, 2.02, 23.81], [-1.2, 9.23, 49.24], [0.84, 9.86, 47.85], [-2.79, 10.8, 48.02], [2.66, 8.05, 47.47], [-1.25, 11.95, 46.31], [1.17, 6.85, 45.79], [5.01, 5.69, 45.8], [-0.63, 8.64, 45.15], [3.48, 4.54, 44.1], [0.93, 9.77, 43.47], [-2.8, 10.83, 43.41], [2.71, 8.0, 42.93], [-1.3, 12.02, 41.7], [1.21, 6.81, 41.21], [4.96, 5.74, 41.15], [-0.57, 8.58, 40.67], [3.45, 4.56, 39.43], [0.93, 9.77, 38.96], [-2.8, 10.83, 38.89], [2.71, 8.0, 38.41], [-1.3, 12.02, 37.18], [1.21, 6.81, 36.69], [4.96, 5.74, 36.63], [-0.57, 8.58, 36.15], [3.45, 4.56, 34.92], [0.93, 9.77, 34.44], [-2.8, 10.83, 34.37], [2.71, 8.0, 33.89], [-1.3, 12.02, 32.66], [1.21, 6.81, 32.18], [4.98, 5.78, 32.14], [-0.56, 8.58, 31.54], [3.38, 4.65, 30.47], [0.91, 9.76, 29.8], [-2.85, 10.88, 29.75], [2.67, 8.0, 29.29], [-1.42, 12.19, 28.09], [1.24, 6.79, 27.43], [4.84, 5.97, 27.98], [2.91, 5.12, 26.53], [-3.88, 6.55, 49.24], [-1.84, 7.18, 47.85], [-5.46, 8.12, 48.02], [-0.02, 5.37, 47.47], [-3.93, 9.27, 46.31], [-1.51, 4.17, 45.79], [2.33, 3.01, 45.8], [-3.3, 5.96, 45.15], [0.8, 1.86, 44.1], [-1.75, 7.09, 43.47], [-5.48, 8.15, 43.41], [0.03, 5.32, 42.93], [-3.98, 9.34, 41.7], [-1.47, 4.14, 41.21], [2.28, 3.06, 41.15], [-3.25, 5.9, 40.67], [0.77, 1.88, 39.43], [-1.75, 7.09, 38.96], [-5.48, 8.15, 38.89], [0.03, 5.32, 38.41], [-3.98, 9.34, 37.18], [-1.47, 4.14, 36.69], [2.28, 3.06, 36.63], [-3.25, 5.9, 36.15], [0.77, 1.88, 34.92], [-1.75, 7.09, 34.44], [-5.48, 8.15, 34.37], [0.03, 5.32, 33.89], [-3.98, 9.34, 32.66], [-1.47, 4.14, 32.18], [2.25, 3.05, 32.13], [-3.22, 5.91, 31.56], [0.68, 1.92, 30.5], [-1.74, 7.11, 29.81], [-5.56, 8.18, 29.8], [0.03, 5.35, 29.28], [-4.16, 9.45, 28.09], [-1.6, 4.16, 27.72], [2.06, 3.19, 27.98], [0.08, 2.77, 26.44], [1.48, 11.91, 49.24], [3.52, 12.54, 47.85], [-0.11, 13.48, 48.02], [5.33, 10.73, 47.47], [1.43, 14.63, 46.31], [3.85, 9.53, 45.79], [7.69, 8.37, 45.8], [2.05, 11.32, 45.15], [6.16, 7.22, 44.1], [3.61, 12.44, 43.47], [-0.12, 13.51, 43.41], [5.39, 10.68, 42.93], [1.38, 14.7, 41.7], [3.89, 9.49, 41.21], [7.64, 8.42, 41.15], [2.11, 11.26, 40.67], [6.13, 7.24, 39.43], [3.61, 12.44, 38.96], [-0.12, 13.51, 38.89], [5.39, 10.68, 38.41], [1.38, 14.7, 37.18], [3.89, 9.49, 36.69], [7.64, 8.42, 36.63], [2.11, 11.26, 36.15], [6.13, 7.24, 34.92], [3.61, 12.44, 34.44], [-0.12, 13.51, 34.37], [5.39, 10.68, 33.89], [1.38, 14.7, 32.66], [3.89, 9.49, 32.18], [7.64, 8.43, 32.23], [2.1, 11.24, 31.56], [6.11, 7.35, 30.5], [3.63, 12.43, 29.88], [-0.15, 13.59, 29.8], [5.42, 10.64, 29.43], [1.41, 14.66, 28.14], [3.86, 9.62, 27.71], [7.64, 8.43, 27.12], [5.27, 7.94, 26.44]], "relaxed_positions_A": [[-4.02, 4.02, 6.84], [-2.01, 6.03, 6.76], [-2.01, 6.03, 9.6], [4.02, 12.06, 9.63], [4.02, 12.06, 12.46], [-2.01, 6.03, 12.46], [-2.01, 6.03, 15.3], [4.02, 12.06, 15.3], [4.02, 12.06, 18.14], [-2.01, 6.03, 18.14], [-2.02, 6.04, 21.0], [-4.01, 4.01, 20.99], [-4.02, 4.02, 23.82], [-2.01, 6.03, 23.83], [-4.02, 8.04, 6.84], [-2.01, 10.05, 6.76], [-2.01, 10.05, 9.6], [-4.02, 8.04, 9.63], [-4.02, 8.04, 12.46], [-2.01, 10.05, 12.46], [-2.01, 10.05, 15.3], [-4.02, 8.04, 15.3], [-4.02, 8.04, 18.14], [-2.01, 10.05, 18.14], [-2.01, 10.04, 21.0], [-4.02, 8.04, 20.98], [-4.0, 8.03, 23.79], [-2.01, 10.05, 23.87], [-8.04, 8.04, 6.84], [-6.03, 10.05, 6.76], [-6.03, 10.05, 9.6], [0.0, 16.08, 9.63], [0.0, 0.0, 12.46], [2.01, 2.01, 12.46], [2.01, 2.01, 15.3], [0.0, 0.0, 15.3], [0.0, 0.0, 18.14], [-6.03, 10.05, 18.14], [-6.03, 10.03, 20.99], [-8.04, 8.04, 21.0], [-8.01, 8.01, 23.85], [-6.0, 10.04, 23.83], [0.0, 4.02, 6.84], [2.01, 6.03, 6.76], [2.01, 6.03, 9.6], [0.0, 4.02, 9.63], [0.0, 4.02, 12.46], [2.01, 6.03, 12.46], [2.01, 6.03, 15.3], [0.0, 4.02, 15.3], [0.0, 4.02, 18.14], [2.01, 6.03, 18.14], [2.0, 6.03, 20.95], [-0.0, 4.01, 20.94], [-0.01, 4.04, 23.67], [1.99, 6.05, 23.75], [0.0, 8.04, 6.84], [2.01, 10.05, 6.76], [2.01, 10.05, 9.6], [0.0, 8.04, 9.63], [0.0, 8.04, 12.46], [2.01, 10.05, 12.46], [2.01, 10.05, 15.3], [0.0, 8.04, 15.3], [0.0, 8.04, 18.14], [2.01, 10.05, 18.14], [2.0, 10.06, 21.0], [-0.0, 8.04, 20.98], [-0.01, 8.05, 23.82], [2.01, 10.05, 23.83], [0.0, 12.06, 6.84], [-6.03, 6.03, 6.76], [-6.03, 6.03, 9.6], [0.0, 12.06, 9.63], [0.0, 12.06, 12.46], [-6.03, 6.03, 12.46], [2.01, 14.07, 15.3], [0.0, 12.06, 15.3], [0.0, 12.06, 18.14], [-6.03, 6.03, 18.14], [-6.03, 6.03, 21.02], [0.0, 12.06, 20.98], [0.01, 12.04, 23.79], [-6.02, 6.02, 23.88], [-4.02, 12.06, 6.84], [-2.01, 14.07, 6.76], [-2.01, 14.07, 9.6], [-4.02, 12.06, 9.63], [-4.02, 12.06, 12.46], [-2.01, 14.07, 12.46], [-2.01, 14.07, 15.3], [-4.02, 12.06, 15.3], [-4.02, 12.06, 18.14], [-2.01, 14.07, 18.14], [-2.0, 14.07, 20.99], [4.02, 4.02, 20.96], [4.03, 4.01, 23.73], [-2.0, 14.04, 23.83], [4.02, 8.04, 6.84], [-2.01, 2.01, 6.76], [-2.01, 2.01, 9.6], [4.02, 8.04, 9.63], [4.02, 8.04, 12.46], [-2.01, 2.01, 12.46], [6.03, 10.05, 15.3], [4.02, 8.04, 15.3], [4.02, 8.04, 18.14], [-2.01, 2.01, 18.14], [-2.0, 2.01, 20.99], [4.03, 8.04, 20.94], [3.99, 8.05, 23.67], [-2.01, 2.01, 23.86], [-1.22, 9.25, 49.24], [0.82, 9.88, 47.85], [-2.8, 10.82, 48.02], [2.64, 8.07, 47.47], [-1.27, 11.97, 46.31], [1.15, 6.87, 45.79], [4.99, 5.71, 45.8], [-0.64, 8.66, 45.15], [3.46, 4.56, 44.1], [0.91, 9.78, 43.47], [-2.82, 10.85, 43.41], [2.69, 8.02, 42.92], [-1.32, 12.04, 41.69], [1.19, 6.83, 41.21], [4.94, 5.76, 41.14], [-0.59, 8.6, 40.67], [3.43, 4.58, 39.43], [0.91, 9.78, 38.95], [-2.82, 10.85, 38.89], [2.69, 8.02, 38.41], [-1.32, 12.04, 37.18], [1.19, 6.83, 36.69], [4.94, 5.76, 36.63], [-0.59, 8.6, 36.15], [3.43, 4.58, 34.91], [0.91, 9.78, 34.44], [-2.82, 10.85, 34.37], [2.69, 8.02, 33.89], [-1.32, 12.04, 32.66], [1.19, 6.83, 32.17], [4.95, 5.78, 32.11], [-0.57, 8.59, 31.51], [3.39, 4.64, 30.42], [0.93, 9.75, 29.79], [-2.84, 10.87, 29.75], [2.7, 7.98, 29.29], [-1.44, 12.2, 28.06], [1.23, 6.8, 27.46], [4.83, 5.98, 28.01], [2.89, 5.13, 26.53], [-3.9, 6.57, 49.24], [-1.86, 7.2, 47.85], [-5.48, 8.14, 48.02], [-0.04, 5.39, 47.47], [-3.95, 9.29, 46.31], [-1.53, 4.19, 45.79], [2.31, 3.03, 45.8], [-3.32, 5.98, 45.15], [0.78, 1.88, 44.1], [-1.77, 7.1, 43.47], [-5.5, 8.17, 43.41], [0.02, 5.34, 42.92], [-4.0, 9.36, 41.69], [-1.49, 4.15, 41.21], [2.26, 3.08, 41.14], [-3.27, 5.92, 40.67], [0.75, 1.9, 39.43], [-1.77, 7.1, 38.95], [-5.5, 8.17, 38.89], [0.02, 5.34, 38.41], [-4.0, 9.36, 37.18], [-1.49, 4.15, 36.69], [2.26, 3.08, 36.63], [-3.27, 5.92, 36.15], [0.75, 1.9, 34.91], [-1.77, 7.1, 34.44], [-5.5, 8.17, 34.37], [0.02, 5.34, 33.89], [-4.0, 9.36, 32.66], [-1.49, 4.15, 32.17], [2.25, 3.08, 32.11], [-3.23, 5.94, 31.54], [0.69, 1.93, 30.45], [-1.72, 7.1, 29.78], [-5.54, 8.18, 29.82], [0.04, 5.33, 29.29], [-4.17, 9.47, 28.06], [-1.6, 4.16, 27.72], [2.05, 3.2, 28.02], [0.09, 2.76, 26.43], [1.46, 11.93, 49.24], [3.5, 12.56, 47.85], [-0.13, 13.5, 48.02], [5.32, 10.75, 47.47], [1.41, 14.65, 46.31], [3.83, 9.55, 45.79], [7.67, 8.39, 45.8], [2.03, 11.34, 45.15], [6.14, 7.24, 44.1], [3.59, 12.46, 43.47], [-0.14, 13.53, 43.41], [5.37, 10.7, 42.92], [1.36, 14.71, 41.69], [3.87, 9.51, 41.21], [7.62, 8.44, 41.14], [2.09, 11.28, 40.67], [6.11, 7.25, 39.43], [3.59, 12.46, 38.95], [-0.14, 13.53, 38.89], [5.37, 10.7, 38.41], [1.36, 14.71, 37.18], [3.87, 9.51, 36.69], [7.62, 8.44, 36.63], [2.09, 11.28, 36.15], [6.11, 7.25, 34.91], [3.59, 12.46, 34.44], [-0.14, 13.53, 34.37], [5.37, 10.7, 33.89], [1.36, 14.71, 32.66], [3.87, 9.51, 32.17], [7.63, 8.44, 32.19], [2.08, 11.25, 31.54], [6.09, 7.34, 30.45], [3.62, 12.45, 29.87], [-0.15, 13.57, 29.82], [5.4, 10.66, 29.45], [1.39, 14.67, 28.15], [3.86, 9.62, 27.72], [7.66, 8.41, 27.08], [5.27, 7.94, 26.43]], "largest_force_eV_per_A": 0.044}, "notes_on_the_results": {"warnings": ["The joined cell has rearranged, moving an atom of Ge in GeSe by 1.2 Å, and another search could end elsewhere.", "The calculated cell of GeSe differs in shape from its measured one by over 5%, so the fit and the strains may not be the real crystal's."]}, "run_times": ["structure search with the learned potential PET-MAD and D3 (232 atoms): 251 s on 16 vCPUs (Intel Xeon).", "r²SCAN+rVV10 potentials and edges of a bulk crystal in our DFT code, 2 runs (2 to 8 atoms): 4 to 7 s each on 16 vCPUs (AMD EPYC).", "HSE06 band edges of a bulk crystal in our DFT code, 2 runs (2 to 8 atoms): 10 s each on 16 vCPUs (AMD EPYC, Intel Xeon).", "r²SCAN+rVV10 relaxation of a slab in our DFT code, 3 runs (112 to 232 atoms): 100 to 1,437 s each on 16 vCPUs (Intel Xeon).", "r²SCAN+rVV10 single point of a slab in our DFT code, 3 runs (112 to 232 atoms): 108 to 318 s each on 16 vCPUs (Intel Xeon)."]}